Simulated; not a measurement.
{"formula": "Si3N4", "space_group": "P31c", "property": "point defect", "of": {"defect": "Sc on Si's site", "site": ["Si", "6c", 0.082, 0.5125, 0]}, "method": {"name": "r²SCAN supercell at one k-point, searched from several starting structures in PBEsol, corrected for its size, and set against HSE06's band edges, with the energies of the states that are stable or nearly so from a larger supercell of 168 atoms", "program": "VASP 6.6.1, with our DFT code for the band edges and the permittivity, and pydefect 0.10.1 for the correction", "known_error": "Twenty-four acceptors' levels were 0.26 eV from measured ones on average, and mostly too deep; formation energies were 0.5 eV off for Schottky and Frenkel pairs, nearly all in halides, and a like calculation of neutral oxygen vacancies was 0.8 eV off; those tests had no larger supercell, with which 21 acceptors' error fell from 0.22 to 0.16 eV. This method failed a later check on 3d metals on a host atom's site, though it would have passed without the cases in Ge. It missed 8 of 35 measured levels, and we allowed at most a fifth. With each missed one put at a band edge, it was off by 19% of the gap on average, and a guess of mid-gap by 23%. That leaves out 10 more, which it hadn't been run for. Of the 19 in hosts other than Ge it missed 1, and was off by 10%, against that guess's 24%."}, "notes": ["Where Sc has a partly filled d or f shell, its levels are less sure, since r²SCAN misplaces such a shell.", "The remaining notes are on the crystal's structure and ground state.", "The gap in r²SCAN is typically 20 to 30% too narrow, by our tests."], "caution": "Some of these results are doubtful; see the notes after them.", "values": {"host_band_gap_eV": 6.13, "stable_charges": [1, -1], "further_charges_may_be_stable": true, "transition_levels": [{"charges": "+1/-1", "above_valence_band_eV": 0.89, "below_conduction_band_eV": 5.24}], "formation_energy_with_fermi_level_at_valence_band_top_eV": {"+1": 2.99, "-1": 4.78, "-2": 11.01}, "formation_energy_with_fermi_level_in_mid_gap_eV": 1.71, "growth_for_these_energies": {"favours_the_defect": "most", "chemical_potentials_from_elements_at_0_K_eV": {"Sc": -3.33, "Si": -1.61}, "in_equilibrium_with": ["N₂ gas at 1000 K and 1 bar", "solid ScN from the Materials Project"]}}, "structure": {"cell": {"a": 7.752, "c": 5.62}, "sites": [["Si", "6c", 0.082, 0.5125, 0], ["Si", "6c", 0.0863, 0.8329, 0.2921], ["N", "2a", 0, 0, 0.2927], ["N", "2b", "1/3", "2/3", 0.9444], ["N", "6c", 0.0034, 0.6852, 0.0386], ["N", "6c", 0.0455, 0.3902, 0.2727]], "relaxed_in": "r²SCAN", "starting_structure": "a calculated one from the Materials Project"}, "ground_state": {"method": "r²SCAN", "program": "our DFT code", "energy_above_hull_meV_per_atom": 0, "magnetic_order": "none"}, "notes_on_the_results": {"notes": ["Charges from +1 to −2 were calculated, in a supercell of 84 atoms whose images lie 9.6 Å apart. There, at one mean-value k-point, away from Γ, VASP relaxed 39 defect structures with PBEsol, and then, with r²SCAN, the best at each charge that the defect held. A relaxation stops, often at its first step in the second functional, once it is predicted to gain under 4 meV more in the first or 8 meV in the second, and that gain is counted. One that runs out of steps may have up to 50 meV left. The size correction (after Kumagai and Oba) uses a static permittivity of 7.6 to 7.8 by axis. Each of two sites of Si had its own search through the charges. The numbers here are for the site Si1, on which the defect costs least in r²SCAN, to within 0.05 eV, at a charge of +1.", "Aligned by the mean electrostatic potential, HSE06's valence-band top lies 0.70 eV below r²SCAN's, and its conduction-band bottom 0.10 eV above r²SCAN's, whose gap is 5.33 eV with the supercell's settings. Unless it is said below, a deep level stays put while those edges move, so its depth changes by that edge's shift.", "With r²SCAN, VASP also relaxed the states that are stable or nearly so in a larger supercell, of 168 atoms whose images lie 13.4 Å apart, and corrected them likewise. That changed their energies by +0.08 eV at +1, +0.04 eV at 0, 0.00 eV at 0 with the hole trapped, −0.04 eV at −1 and −0.08 eV at −2. The results include those changes, while the structures, the relaxation that follows a capture and any other state's energy are the first cell's. Counting from the valence-band top, the first cell alone gave (+1/−1) at 0.96 eV.", "The level (+1/−1) takes more than one electron at once, but there the charge 0 lies 0.07 eV higher with its hole self-trapped (and its self-interaction taken out), so near that a negative U isn't shown.", "At a charge of −1, it has 4 N at 1.98 to 2.03 Å, where Si had 4 N at 1.74 Å. At a charge of +1, it has 4 N at 2.02 to 2.40 Å, where Si had 4 N at 1.74 Å (of which 1 N is now 4.29 Å away), and lies 1.7 Å off the site, and one N atom has moved 0.9 Å away from the defect's site, and two N have formed a bond of 1.51 Å.", "The following capture's numbers are only for information, and aren't settled, since one of its two states is never stable. At a charge of 0 the defect can capture an electron from the conduction-band bottom, which frees 5.31 eV. The atoms then move, by 0.9 amu^½ Å in mass-weighted distance, and give 0.68 eV to phonons, so the emission peaks at 4.63 eV. Of that relaxation, 0.23 eV is the correction for the cell's size, mostly for the ions' polarisation beyond it. The motion and its forces are only those within the cell. By the forces that set off that motion, the phonons' mean energy is 91 meV, and so the Huang–Rhys factor is 7.5. That makes the band 0.59 eV wide at half its height in the cold, and 0.60 eV at 300 K. The two states' parabolas cross 7.9 eV up, which is the classical barrier to capture without light. Any error in HSE06's gap passes into these energies. This capture is at the level (0/−1), 0.82 eV above the valence-band top and 5.31 eV below the conduction-band bottom. That isn't among the levels above, since the state at a charge of 0 misses being stable by 0.07 eV where it comes nearest. In that state the hole traps itself. 61% of its orbital is on one N, with 7% on another N nearby. The first N's 2 bonds to Si, of 1.67 Å, lengthen by 0.06 Å, and its bond to Sc, of 2.01 Å, lengthens by 0.06 Å.", "The levels on the other site are only for information, and are from r²SCAN's energies in the first supercell, counted from HSE06's valence-band top. On Si2 it costs 0.31 eV more in mid-gap, and has (0/−1) at 1.11 eV; (−1/−2) at 6.06 eV.", "With the Fermi level at the valence-band top, the formation energy is 3.95 eV at a charge of 0. By these runs that charge is never stable.", "N₂ is taken as no richer than at 1000 K and 1 bar, and all else is at 0 K. With the Fermi level less than 1.36 eV below the conduction-band bottom its energy is below zero, so it would form until it had pushed the Fermi level back. The supercell's shape and volume were held, and the strain around this Sc reaches its images, so the formation energies may be too high or too low.", "This Sc has no valence electron left to give once the defect's charge is −1, so at +1 the further holes are on the host's atoms. Only the nearest neighbours are listed, so longer bonds may be left out. An element's sites are numbered in the order in which the structure lists them. HSE06 often makes so wide a gap too narrow, by a few tenths of an eV or, in the widest, by over 2 eV, so levels may lie further from one edge or both than is given, and one just inside the true gap may be missed. The edges' error also passes into the formation energies of charged states, and of those with a shallow or localised carrier.", "Another form of this crystal is 3 meV per atom lower, so this one may be unstable to a distortion that this supercell can't hold.", "The functionals r²SCAN, HSE06 and DD-RSH-CAM agree that this defect can turn positive (a donor level) or negative (an acceptor level), but not on its charges: in r²SCAN and HSE06 it is stable at a charge of +1 and −1; in DD-RSH-CAM at +1, −1 and −2. A level counts here however deep it is, and needn't dope the crystal. Further charges may be stable in r²SCAN. The one level that can be compared is (+1/−1): r²SCAN, HSE06 and DD-RSH-CAM put it 15%, 15% and 21% of the way up their gaps, and differ by 6% of the gap. These results aren't independent: each hybrid starts from r²SCAN's structures and spins and tries no other charge, and r²SCAN takes HSE06's band edges.", "Across a series of dopants on Si's site in this crystal, r²SCAN, HSE06 and DD-RSH-CAM mostly agree on the trend of the levels that all three give as values. Among 11 dopants, 38 pairs of those levels have the same charges and lie at least 5% of the gap apart in some functional, and all three put 37 of these pairs in the same order. That leaves out any level that one of them doesn't settle, on which they may agree less. On whether a dopant can turn positive, negative, both or neither anywhere in the gap, they agree for 6 of the 7 whose stable charges all three give."]}, "run_times": {"this_property": ["Our DFT code, r²SCAN single point (28 atoms, 36 k-points): 8 s on 4 vCPUs (AMD EPYC).", "Our DFT code, HSE06 single point with band energies (28 atoms, 24 k-points, bands at 1 k-point): 51 s on 16 vCPUs (AMD EPYC).", "Our DFT code, r²SCAN single point with band energies (28 atoms, 80 k-points, bands at 4 k-points): 10 s on 4 vCPUs (AMD EPYC).", "Our DFT code, r²SCAN DFPT Γ-point phonons, permittivity and Born charges with their ground state (28 atoms, 36 k-points, further k-points of its own for the field's response): 52 s on 16 vCPUs (AMD EPYC).", "pydefect, finite-size charge corrections, 57 runs: 2 to 4 s each on 4 vCPUs, summing to 2.1 min.", "Its runs, timed or not, include those on the perfect crystal, and any on an element, but not those behind its hull of competing phases."]}}